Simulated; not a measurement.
{"formula": "CsV(C2O4)2·6H2O", "space_group": "C2/m", "property": "Bader charges", "method": {"name": "r²SCAN+U+rVV10 (U = 1 eV on V), with Bader's analysis of the density", "program": "our DFT code", "known_error": "In our tests on over 100 crystals, our DFT code's and VASP's mean charges of an element differed by 0.01 e in the median, and by about 0.3 e at most, in perchlorates, where our DFT code's match a calculation with all the electrons."}, "notes": ["A Bader charge is not an oxidation state: in a salt it's usually smaller, and in an alloy it also counts how the atoms share the space.", "Our own script averages the atoms' charges, and gives any maximum of the density on a bond between two like atoms of a non-metal or metalloid to those atoms.", "The remaining notes are on the crystal's structure and ground state.", "In our tests on oxides, the gap in r²SCAN with a U missed measured ones by 0.5 eV on average, and was about as often too wide as too narrow.", "r²SCAN+U+rVV10 can choose the wrong magnetic order, or give one to a crystal that really has none."], "caution": "The crystal's structure or ground state is in some doubt; see the notes after the results.", "values": {"mean_charges_e": {"Cs": 0.92, "V": 2.03, "H": 0.64, "C": 1.75, "O": -1.26}, "mean_basin_volumes_Å3": {"Cs": 36.3, "V": 8.1, "H": 1.6, "C": 4.7, "O": 17.3}}, "structure": {"cell": {"a": 8.809, "b": 7.402, "c": 10.278, "beta": 100.51}, "sites": [["Cs", "2a", 0, 0, 0], ["V", "2d", 0, 0.5, 0.5], ["H", "4i", 0.1975, 0, 0.4758], ["H", "4i", 0.2814, 0, 0.6407], ["H", "8j", 0.0051, 0.107, 0.3427], ["H", "8j", 0.2328, 0.3931, 0.1706], ["C", "8j", 0.1314, 0.3958, 0.762], ["O", "4i", 0.0705, 0, 0.342], ["O", "4i", 0.2937, 0, 0.5447], ["O", "4i", 0.3115, 0, 0.7939], ["O", "8j", 0.073, 0.3248, 0.6499], ["O", "8j", 0.186, 0.312, 0.8631]], "relaxed_in": "r²SCAN+U+rVV10 (U = 1 eV on V)", "starting_structure": "a calculated one from the Materials Project"}, "ground_state": {"method": "r²SCAN+U+rVV10", "program": "our DFT code", "energy_above_hull_meV_per_atom": 26, "magnetic_order": "ferromagnetic", "kind_of_order_is_decided_in_this_method": false}, "notes_on_the_results": {"notes": ["The remaining notes are on the crystal's structure and ground state.", "The crystal's relaxation began in space group C2 with 32 atoms in the primitive cell, and ended within 0.03 Å of the higher symmetry of space group C2/m.", "The magnetic order is undecided, since the lowest states are too close to rank with confidence."]}, "run_times": {"this_property": ["Our DFT code, r²SCAN+U+rVV10 single point with Bader charges (32 atoms, 120 k-points, spin-polarised): 87 s on 16 vCPUs (Intel Xeon)."]}}